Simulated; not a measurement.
{"formula": "Co3Ir", "space_group": "P6_3/mmc", "property": "relaxed structure and formation energy", "method": {"name": "r²SCAN", "program": "dft", "known_error": "On magnetic metals in our tests, it missed measured formation enthalpies by 0.08 eV per atom and volumes by 2% on average. Its competing phases and elements may have used one too. Put on one zero, their energies agreed within 0.13 meV per atom in nine of ten, but about one magnetic run in fifty ended in another state."}, "notes": ["A learned potential took the relaxation's first steps, and DFT finished it. No distortion of lower symmetry was looked for, except any that an order of spins or orbitals brings, so the crystal may be unstable against one.", "The values with spin–orbit coupling rest on a further run, with no atom moved and the spins started along c. All the others leave it out.", "The hull is built from a list of measured and predicted phases of these elements, in the same method. Most of those were relaxed by a learned potential and then loosely by DFT, which in a few left the potential's cell as it was.", "In our tests the cohesive energies of 22 transition metals missed by 0.4 eV per atom on average, and a compound carries its elements' errors in proportion.", "The states at the Fermi level are averaged over about 0.1 eV.", "The formation energy is relative to ferromagnetic fcc Co (lower in r²SCAN than its usual form) and fcc Ir.", "r²SCAN puts the magnetic metals Cr, Fe and Co too low in energy beside many of their compounds, so one that has been made can seem unstable, most of all where that element is among its competing phases. In our tests, the formation energies of CoSb, Co₂P, Zr₂Co, HfCo₂, FeGe, FeSi and Cr₃Si lay about 0.1 to 0.2 eV per atom above measured ones, but those of Pt's alloys with Cr or Fe (CrPt₃, FePt, FePt₃ and Fe₃Pt) lay about as far below.", "The magnetic orders were compared without spin–orbit coupling, which is strong on Ir, and can change which is lowest.", "r²SCAN can give a metal moments that are too large, or that the real one lacks, and can choose the wrong order."], "structure": {"cell": {"a": 5.144, "c": 4.113}, "sites": [["Co", "6h", 0.8377, 0.6754, 0.25], ["Ir", "2c", "1/3", "2/3", 0.25]], "relaxed_in": "r²SCAN", "before_relaxation": {"source": "a calculated one from the Open Quantum Materials Database", "space_group": "P6_3/mmc", "cell": {"a": 5.124, "c": 4.111}, "sites": [["Co", "6h", 0.837, 0.674, 0.25], ["Ir", "2c", "1/3", "2/3", 0.25]]}}, "values": {"formation_energy_eV_per_atom": 0.016, "energy_above_hull_meV_per_atom": 16, "cohesive_energy_eV_per_atom": 5.31, "band_gap_eV": 0.0, "states_at_fermi_level_per_eV_per_atom": 0.76, "unenhanced_sommerfeld_coefficient_mJ_per_K2_per_mol_of_atoms": 1.79, "density_g_per_cm3": 13.0, "volume_Å3_per_atom": 11.78, "magnetic_order": "ferromagnetic", "kind_of_order_is_decided_in_this_method": true, "net_moment_μB_per_formula_unit": 6.48, "formation_energy_with_spin_orbit_eV_per_atom": 0.014, "band_gap_with_spin_orbit_eV": 0.0, "states_at_fermi_level_with_spin_orbit_per_eV_per_atom": 0.77, "dimensions_of_bonding": 3, "is_polar": false, "nearest_neighbours_Å": {"Co–Co": 2.51, "Co–Ir": 2.56}, "neighbours": {"Co": "8 Co (6 at 2.51 and 2 at 2.64 Å) and 4 Ir (2 at 2.56 and 2 at 2.57 Å) [anticuboctahedron]", "Ir": "12 Co (6 at 2.56 and 6 at 2.57 Å) [anticuboctahedron]"}, "shortest_distances_of_other_pairs_Å": {"Ir–Ir": 3.61}, "lowest_mixture_of_other_formulas": [{"formula": "Co", "share_of_atoms": 0.75}, {"formula": "Ir", "share_of_atoms": 0.25}], "energy_above_that_mixture_meV_per_atom": 16}, "notes_on_the_results": {"notes": ["Another structure of this formula, one from the Materials Project in space group Pm-3m, lies 2 meV per atom above the crystal, which counts as a tie, and its volume is about 2% larger.", "The relaxed crystal is itself among the listed phases, one built by analogy with a form of Mn₃Ir."]}, "run_times": {"relaxation_and_ground_state": ["The learned potential PET-OMat, first guess at the structure, which DFT may not use (8 atoms): 9 s on 4 vCPUs (AMD EPYC).", "r²SCAN single point, 8 runs (8 atoms): from 7 s (150 k-points, spin-polarised) to 49 s (640 k-points, spin-polarised, light settings) on 4 vCPUs (AMD EPYC), summing to 2.6 min.", "r²SCAN single point, 5 runs (16 atoms, spin-polarised): from 7 s (320 k-points, light settings) to 37 s (384 k-points, light settings) on 16 vCPUs (AMD EPYC), summing to 1.7 min.", "r²SCAN relaxation, 4 runs (spin-polarised): from 13 s (8 atoms, 576 k-points, 6 steps) to 18 s (16 atoms, 245 k-points, 8 steps) on 16 vCPUs (AMD EPYC), summing to 63 s.", "r²SCAN single point, 2 runs (8 atoms, 640 k-points, spin-polarised, light settings): 36 s to 2.1 min each on 4 vCPUs (AMD EPYC).", "r²SCAN single point (16 atoms, 320 k-points, spin-polarised, light settings): 18 s on 16 vCPUs (AMD EPYC).", "r²SCAN single point with band energies (8 atoms, 1,200 k-points, bands at 209 k-points, spin-polarised): 14 s on 16 vCPUs (AMD EPYC).", "r²SCAN single point with density of states (8 atoms, 252 k-points, 2,016-point k-mesh for the density of states, spin-polarised): 20 s on 4 vCPUs (AMD EPYC).", "r²SCAN+SOC single point with density of states (8 atoms, 252 k-points, 2,016-point k-mesh for the density of states): 66 s on 16 vCPUs (AMD EPYC).", "Together these used 93 vCPU-minutes."]}}